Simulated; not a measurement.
{"formula": "CoPd2", "space_group": "C2/m", "property": "magnetic moments under pressure", "method": {"name": "r²SCAN, from cells of slightly less and more volume with the shape and atoms relaxed, at 0 K", "program": "dft", "known_error": "In our tests of r²SCAN on three strongly magnetic metals, the net moment's fall with pressure was within 12% of the measured one in two of them, but three times too small in YFe₂, and in 29 crystals whose d ln m/d ln V was 1 or more, another meta-GGA found no magnetic order in half, and typically differed by a factor of two in the rest."}, "notes": ["The remaining notes are on the crystal's structure and ground state.", "r²SCAN puts the magnetic metals Cr, Fe and Co too low in energy beside many of their compounds, so one that has been made can seem unstable, most of all where that element is among its competing phases.", "r²SCAN can give a metal moments that are too large, or that the real one lacks, and can choose the wrong order."], "caution": "The crystal's structure or ground state is in some doubt; see the notes after the results.", "structure": {"cell": {"a": 10.216, "b": 2.736, "c": 6.204, "beta": 106.54}, "sites": [["Co", "4i", 0.1592, 0, 0.0309], ["Pd", "4i", 0.1846, 0, 0.6347], ["Pd", "4i", 0.4736, 0, 0.741]], "relaxed_in": "r²SCAN", "starting_structure": "a calculated one from the Alexandria database"}, "values": {"log_moment_slope_with_log_volume": 0.04, "hydrostatic_bulk_modulus_GPa": 176}, "ground_state": {"method": "r²SCAN", "program": "dft", "energy_above_hull_meV_per_atom": 30, "magnetic_order": "ferromagnetic"}, "notes_on_the_results": {"notes": ["With 2% less and more volume (steps of 0.02 in ln V), and the shape and atoms relaxed, in the same magnetic order, the pressure changes by +3.71 and −3.33 GPa, which is a bulk modulus of 176 GPa. Each 1% of volume changes a by 0.38%, b by 0.29% and c by 0.32%, and the angles too.", "The integral of the spin density's size, which is 1.02 μB per atom, changes by −0.10% when squeezed and by +0.06% when stretched, so d ln m/d ln V is 0.04. The net moment changes by −0.003 and +0.002 μB per formula unit.", "The remaining notes are on the crystal's structure and ground state.", "The crystal lies 30 meV per atom above another structure of this formula, one from Alexandria in space group I4/mmm."]}, "run_times": {"this_property": ["r²SCAN relaxation in a fixed cell, 9 runs (6 atoms, 1,120 k-points, spin-polarised): from 28 s (2 steps) to 58 s (4 steps) on 16 vCPUs (AMD EPYC), summing to 6.0 min."]}}